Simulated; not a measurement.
{"formula": "PaOTe", "space_group": "P4/nmm", "property": "orbital make-up of the electronic states", "method": {"name": "r²SCAN+rVV10, with Löwdin's projections of the states", "program": "our DFT code", "known_error": "In our tests on 61 crystals, our DFT code and VASP agreed within 0.05 eV on a centre and 1 point on a share nine times in ten, but another choice of orbitals often changes a share by 10 to 60% of itself, and typically moves a centre by 0.1 eV, or by 0.3 for an early metal's d and 0.7 for a metal's p."}, "notes": ["Our DFT code projects the states on free atoms' orbitals, made orthogonal by Löwdin's method, and our own script averages over energy, so counts and shares are approximate.", "A shell's centre is the mean energy of the middle 80% of its filled states, over all its element's atoms, and its marks are the means around their 10% and 90% points. Its count includes its share of the bonds, so a formally empty shell has one too.", "What a shell has below the lowest energy that is counted, as in the 2s bands of N, O and F, is left out, so its count can be short.", "Energies are from the Fermi level, and states are counted down to −12 eV, or −17 for Te 5s. A shell may have gaps between its marks, so its centre is a mean and needn't be a level. Weight in a distant band can pull a mark far out, and the centre too.", "In reality the 5f states of Pa are much changed by spin–orbit coupling and by correlation, which are left out, so their figures are only a rough guide.", "Densities of states are of both spins, and are converged to about 5%, except beside narrow peaks and in dips. Those at the Fermi level are averaged over about 0.1 eV, so beside a steep edge they take in its tail.", "The rest of the states lies in shells that aren't named, such as most elements' outer s, or in no orbital, as between the atoms. Most metals' empty p shells aren't projected on, so their neighbours' counts and shares take in part of that weight.", "The d shell of Pa is wide enough to take in part of the neighbours' states, so its weight in the filled states and at the Fermi level can be too high.", "These states are calculated without spin–orbit coupling, which would split Te 5p.", "The remaining notes are on the crystal's structure and ground state.", "Few compounds of Pa have been made, so a missing competing phase is likelier than usual.", "A partly filled 5f shell has several states in r²SCAN, and a calculation can end in one that is up to 0.1 eV per atom above the lowest, with another gap and another ranking of the magnetic orders. In our tests, r²SCAN's volumes for metals with moments on uranium, plutonium or americium ran from 6% too small to 15% too large.", "The ground state's moments on protactinium are the spins alone, without the orbital moments that spin–orbit coupling brings. The real moments on protactinium, and their order, may be quite different, and in many such metals they vanish.", "DFT can miss strong correlation in the 5f bands of protactinium, so the real states at the Fermi level may be quite different.", "Without a U, r²SCAN+rVV10 can turn an insulating oxide or halide with moments into a metal.", "r²SCAN+rVV10 can give a metal moments that are too large, or that the real one lacks, and can choose the wrong order."], "caution": "The crystal's structure or ground state is in some doubt; see the notes after the results.", "values": {"filled_shells": {"Pa 6d": {"electrons_per_atom": 2.0, "centre_eV": -5.34, "lower_mark_eV": -9.8, "upper_mark_eV": -1.8}, "Pa 5f": {"electrons_per_atom": 1.8, "centre_eV": -1.84, "lower_mark_eV": -6.4, "upper_mark_eV": -0.1}, "O 2p": {"electrons_per_atom": 4.6, "centre_eV": -6.5, "lower_mark_eV": -7.3, "upper_mark_eV": -5.0}, "Te 5s": {"electrons_per_atom": 1.7, "centre_eV": -11.44, "lower_mark_eV": -12.0, "upper_mark_eV": -8.9}, "Te 5p": {"electrons_per_atom": 4.2, "centre_eV": -2.99, "lower_mark_eV": -4.5, "upper_mark_eV": -1.8}}, "states_at_the_fermi_level_per_eV_per_atom": 0.47, "mean_states_per_eV_per_atom_in_ranges_from_the_fermi_level": {"−1.5 to 0 eV": 0.27, "−0.3 to 0 eV": 0.92, "0 to 0.3 eV": 0.92, "0 to 1.5 eV": 2.31}, "shares_at_the_fermi_level_percent": {"Pa 5f": 83, "Pa 6d": 10, "Te 5p": 5, "O 2p": 1, "the rest": 1}, "states_at_the_fermi_level_per_eV_per_atom_of_its_element": {"Pa 6d": 0.13, "Pa 5f": 1.16, "O 2p": 0.008, "Te 5s": 0.003, "Te 5p": 0.07}}, "structure": {"origin_choice": 2, "cell": {"a": 3.928, "c": 8.478}, "sites": [["Pa", "2c", 0.25, 0.25, 0.1537], ["O", "2a", 0.75, 0.25, 0], ["Te", "2c", 0.25, 0.25, 0.6567]], "relaxed_in": "r²SCAN+rVV10", "starting_structure": "a calculated one from the Alexandria database"}, "ground_state": {"method": "r²SCAN+rVV10", "program": "our DFT code", "energy_above_hull_meV_per_atom": 0, "magnetic_order": "ferromagnetic"}, "notes_on_the_results": {"notes": ["Within 1.5 eV of the Fermi level the density of states, per eV and atom and averaged over about 0.1 eV, is highest (4.19) at +1.20 eV. It stays above half of that from +0.53 to +1.43 eV. Within 1.5 eV of the Fermi level it is lowest (0.009) at −0.95 eV.", "The remaining notes are on the crystal's structure and ground state.", "Spin–orbit coupling takes the ground state's density of states at the Fermi level from 0.47 to 0.93 per eV per atom. So large a change may come from a sharp peak, and is then unreliable."]}, "run_times": {"this_property": ["Our DFT code, r²SCAN+rVV10 single point with density of states (6 atoms, 405 k-points, 2,312-point k-mesh for the density of states, spin-polarised): 35 s on 16 vCPUs (Intel Xeon)."]}}